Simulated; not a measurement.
{"formula": "K3B6O10Cl", "space_group": "R3m", "property": "an insulator's optical gap, which is its quasiparticle gap less the exciton's binding", "method": {"name": "G₀W₀ with the Bethe–Salpeter equation, starting from the crystal as relaxed in r²SCAN", "program": "dft", "as_run": ["Optical gap by G₀W₀ and the Bethe–Salpeter equation, in the DFT code, from r²SCAN's states on its structure from r²SCAN. Spin–orbit coupling, phonons and the ions' screening are left out."], "by_quantity": ["optical gap: G₀W₀ and the Bethe–Salpeter equation, for the lowest exciton, which may be dark or indirect"], "in_general": "The lowest singlet exciton's binding energy is taken off G₀W₀'s gap from r²SCAN, which copper can make 1 eV too low. Spin–orbit coupling, phonons and the ions' screening are left out. The result missed 45 measured optical gaps above 3 eV by 0.4 eV on average, against HSE06's 0.8. It was 0.3 eV too high in d⁰ and f⁰ oxides under 5 eV, probably partly because our basis is incomplete, and averaged 0.3 too low above 5 eV. The DFT code calculates the quasiparticle levels and solves the equation. Our own scripts extrapolate both in k-points and basis, subtract the binding from the gap, and use the Wannier–Mott formula for an exciton that is too wide.", "caveats": ["No parameter was fitted to measurement, but r²SCAN is G₀W₀'s usual start here because it came nearest to measured gaps in tests, which may have included this crystal."]}, "notes": ["Optical gap by G₀W₀ and the Bethe–Salpeter equation, in the DFT code, from r²SCAN's states on its structure from r²SCAN. Spin–orbit coupling, phonons and the ions' screening are left out."], "structure": {"cell": {"a": 10.073, "c": 8.86}, "sites": [["K", "9b", 0.1538, 0.8462, 0], ["B", "9b", 0.1506, 0.8494, 0.5538], ["B", "9b", 0.246, 0.754, 0.3354], ["O", "3a", 0, 0, 0.6601], ["O", "9b", 0.2228, 0.7772, 0.4925], ["O", "18c", 0.0994, 0.4319, 0.257], ["Cl", "3a", 0, 0, 0.2098]], "relaxed_in": "r²SCAN", "starting_structure": "a measured one from the Crystallography Open Database"}, "values": {"optical_gap_by_G₀W₀_and_the_Bethe–Salpeter_equation_in_eV": 7.72, "energy_of_the_lowest_direct_exciton_by_G₀W₀_and_the_Bethe–Salpeter_equation_in_eV": 7.78, "excess_of_the_least_direct_gap_over_the_band_gap_by_G₀W₀_before_the_exciton_in_eV": 0.06, "binding_energy_of_the_exciton_that_the_optical_gap_counts_in_eV": 1.23, "band_gap_by_G₀W₀_before_the_exciton_in_eV": 8.95, "is_found_to_have_a_dark_or_weak_lowest_exciton_with_no_bright_line_within_0.4_eV_(counted_as_no_if_its_brightness_isn't_calculated)": false}, "notes_on_the_results": {"notes": ["Band gap by G₀W₀: 8.95 eV, indirect, from the zone-boundary point k = (0.5, 0.5, 0) to Γ. The least direct gap is 9.01 eV, at Γ. Other k-points, in another valley or along a flat band, lie so near an edge in energy that whether the gap is direct is too close to tell. Taken at face value, the valence band is 0.02 eV lower at the zone-boundary point k = (0.5, 0, 0.5) than at the zone-boundary point k = (0.5, 0.5, 0). In r²SCAN the valence-band top is at Γ, where G₀W₀'s band is too near its own top to tell which is higher. Here k is in the reciprocal axes of the conventional cell.", "On r²SCAN's bands, all moved by one shift, the equation binds the lowest singlet exciton by 1.50 eV below the least direct gap, with an electronic permittivity of 2.24 in the random-phase approximation, after numerical corrections to the 1.43 and 1.42 eV that meshes of 54 and 125 k-points give. On G₀W₀'s own levels, by a run on a coarse mesh, that becomes 1.23 eV.", "The lowest singlet is bright.", "Optical gap: 7.72 eV, with a numerical error of about 0.14 eV. The binding energy is taken off the band gap, which lies a little under the least direct one."], "on_the_method": {"uncertainty_of_the_calculation": {"optical gap": "0.14 eV"}}}, "run_times": {"this_calculation": ["G₀W₀@r²SCAN quasiparticle energies with their ground state, 4 runs (20 atoms): from 6 s (4 k-points, 645 bands, 100 eV screening cutoff) to 29 s (16 k-points, 645 bands, 100 eV screening cutoff) on 4 vCPUs (AMD EPYC), summing to 67 s.", "G₀W₀@r²SCAN quasiparticle energies with their ground state, 2 runs (20 atoms): 17 s (32 k-points, 645 bands, 100 eV screening cutoff) and 21 s (4 k-points, 2,527 bands, 260 eV screening cutoff) on 16 vCPUs (AMD EPYC).", "r²SCAN single point with band energies, 2 runs (20 atoms): 8 s (54 k-points, bands at 4 k-points) and 14 s (160 k-points, bands at 12 k-points) on 4 vCPUs (AMD EPYC).", "r²SCAN single point with band energies (20 atoms, 160 k-points, bands at 53 k-points): 14 s on 16 vCPUs (AMD EPYC).", "r²SCAN DFPT permittivity and Born charges with their ground state (20 atoms, 54 k-points): 79 s on 16 vCPUs (Intel Xeon).", "BSE@r²SCAN singlet and triplet excitons with their ground state and RPA screening, 5 runs (20 atoms): from 13 s (3×3×3 k-mesh, 19 valence and 8 conduction bands, 208 empty bands in the screening, 50 eV screening cutoff) to 3.1 min (3×3×3 k-mesh, 33 valence and 26 conduction bands, 680 empty bands in the screening, 110 eV screening cutoff) on 16 vCPUs, summing to 6.6 min.", "BSE@G₀W₀@r²SCAN singlet exciton with its quasiparticle energies and ground state (20 atoms, 54 k-points, 19 valence and 8 conduction bands, 589 empty bands in the screening, 100 eV screening cutoff): 28 min on 16 vCPUs (Intel Xeon).", "Together these used 10 vCPU-hours."]}}